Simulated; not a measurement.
{"formula": "Nb3Rh", "space_group": "Pm-3n", "property": "core-level binding energy in X-ray photoemission", "of": {"line": "Rh 3d5/2"}, "method": {"name": "HSE06 without the valence electrons' spin–orbit coupling, with a core electron lifted to the Fermi level on one atom in a supercell of 32 atoms, and the valence electrons relaxed (ΔSCF)", "program": "dft", "known_error": "In our tests without moments, this calculation in HSE06 put 15 measured lines of elements past Ti too low by 0.4 to 2.8 eV, so only differences between one element's crystals should be set against measurements."}, "notes": ["The energies are the calculation's own, with no measured line to set their scale. In the supercell, the DFT code's search for a lower state of the electrons was off. Satellites, vibrations and surfaces are left out."], "structure": {"cell": {"a": 5.149}, "sites": [["Nb", "6c", 0.25, 0, 0.5], ["Rh", "2a", 0, 0, 0]], "relaxed_in": "r²SCAN", "starting_structure": "a measured one from the Crystallography Open Database"}, "values": {"binding_energy_from_the_fermi_level_eV": 305.79, "counted_from": "the Fermi level"}, "ground_state": {"method": "r²SCAN", "program": "dft", "energy_above_hull_meV_per_atom": 0, "magnetic_order": "none"}, "notes_on_the_results": {"notes": ["The same calculation in plain r²SCAN gives 307.87 eV. Part of that difference is the core's own, and alike in all of the element's crystals."]}, "run_times": {"this_property": ["HSE06 single point (8 atoms, 256 k-points): 42 s on 16 vCPUs (AMD EPYC).", "HSE06 ΔSCF core-level binding energy from a ground state and a spin-polarised core-hole run (32 atoms, 4×4×4 k-mesh): 45 min on 16 vCPUs (AMD EPYC).", "r²SCAN single point (8 atoms, 256 k-points): 5 s on 4 vCPUs (AMD EPYC).", "r²SCAN ΔSCF core-level binding energy from a ground state and a spin-polarised core-hole run (32 atoms, 4×4×4 k-mesh): 36 s on 16 vCPUs (AMD EPYC).", "Together these used 12 vCPU-hours."]}}